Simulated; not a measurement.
{"material": "In(101) on Si₂N₂O(110) (sinoite structure)", "family": "metal films on covalent crystals", "design": {"metal": "In(101)", "substrate": "Si2N2O(110)"}, "interface": "In(101) on Si₂N₂O(110) (sinoite structure)", "metal_structure": "body-centred tetragonal", "model": "A clean film on a clean face, at 0 K. It is strained to a common cell with at least six of its atoms to a layer, and never to a smaller one or a multiple of that, even where the two lattices match, so it usually meets the face at many different sites. The work of adhesion is the work to part them, or twice the metal's surface energy if that is less. The contact angle follows from it by the Young–Dupré equation.", "method": "r²SCAN+rVV10 with PAW at 450 eV, in the DFT code. The learned potential PET-MAD searched for the face's reconstruction and the film's placing, and DFT relaxed the lowest that it found, with the ceramic's lower half held and the film's outer layers rigid. There is no dipole correction. Each material's crystal and surface energy, and an insulator's band edges, were calculated once beforehand, and aren't among this design's timed runs.", "check_against_measurements": {"summary": "This method failed its check. The work of adhesion was compared with published wetting, mostly read at second hand. Nearly all is of liquid drops, whose works were divided by 0.78, the median ratio of the liquids' measured tensions to the calculated surface energies. On 27 pairs, changes were 0.65 J/m² off, where 0.45 was allowed and predicting none gives 0.61, and the values were 0.7 J/m² too high on average, perhaps because the measured faces were oxidised. Changes of metal on one crystal were 0.44 off, against 0.70, and changes of crystal 0.92, against 0.36. The angle was not scored, and the height and the barrier are unchecked. Only six of the listed crystals were compared, and no film of Sb, Bi or a compound.", "properties": {}}, "caution": "Some of these results are doubtful; see the notes after them.", "work_of_adhesion_J_per_m2": 1.03, "work_to_part_J_per_m2": 1.1, "work_to_part_before_sides_relax_J_per_m2": 2.02, "work_to_part_by_PET_MAD_J_per_m2": 0.83, "given_back_as_sides_relax_J_per_m2": {"film": 0.27, "ceramic": 0.64}, "contact_angle_degrees": 0, "metal_surface_energy_J_per_m2": 0.52, "ceramic_surface_energy_mean_of_both_faces_J_per_m2": 2.17, "first_layer_above_highest_ceramic_atom_angstrom": 2.3, "first_layer_to_nearest_ceramic_atom": {"In–N": {"least_angstrom": 2.17, "mean_angstrom": 3.14, "film_atoms": 8, "film_atoms_near_the_least": 3, "near_means_within_angstrom": 0.35}, "In–Si": {"least_angstrom": 2.61, "mean_angstrom": 3.25, "film_atoms": 8, "film_atoms_near_the_least": 3, "near_means_within_angstrom": 0.35}, "In–O": {"least_angstrom": 3.03, "mean_angstrom": 3.56, "film_atoms": 8, "film_atoms_near_the_least": 2, "near_means_within_angstrom": 0.35}}, "in_the_top_angstrom_of_a_cell_of_the_bare_face": "1 N, 1 Si and 1 O", "area_angstrom2": 75.8, "film_principal_strains": [0.0612, -0.0606], "angle_as_laid_between_film_shortest_in_plane_bond_and_face_shortest_repeat_degrees": 12.1, "k_mesh": [4, 3, 1], "electron_barrier_with_HSE06_edges_eV": 4.25, "ceramic_HSE06_gap_on_its_mesh_eV": 6.68, "barrier_range_over_the_middle_atoms_eV": 0.34, "barrier_definition": "The bulk's HSE06 conduction edge, lined up on the electrostatic potential at the slab's middle atoms, less the slab's r²SCAN+rVV10 Fermi level. The range is the span of those atoms' line-ups. That span is between single sites of a thin, relaxed slab, and isn't the mean's error. In 173 test designs the innermost atoms alone moved the mean by at most about 0.25 eV.", "bulk_HSE06_and_r2SCAN_edges_seconds_on_16_CPUs": 11, "crystals": ["Si₂N₂O is indexed in Cmc21, with a = 8.867 Å, b = 5.481 Å, c = 4.845 Å, as DFT relaxed it. It started from the Crystallography Open Database's entry 2000185, which PET-MAD relaxed first."], "structure_relaxed_by_PET_MAD": {"cell_angstrom": [[4.845, 5.212, 0.0], [-9.69, 5.212, 0.0], [0.0, 0.0, 29.67]], "elements": ["N", "N", "N", "Si", "Si", "Si", "O", "O", "O", "N", "N", "N", "Si", "Si", "Si", "Si", "Si", "Si", "N", "N", "N", "O", "O", "O", "Si", "Si", "Si", "N", "N", "N", "N", "N", "N", "Si", "Si", "Si", "O", "O", "O", "N", "N", "N", "Si", "Si", "Si", "Si", "Si", "Si", "N", "N", "N", "O", "O", "O", "Si", "Si", "Si", "N", "N", "N", "In", "In", "In", "In", "In", "In", "In", "In", "In", "In", "In", "In", "In", "In", "In", "In", "In", "In", "In", "In", "In", "In", "In", "In", "In", "In", "In", "In", "In", "In", "In", "In"], "positions_angstrom": [[-4.111, 8.707, 5.5], [0.734, 3.495, 5.5], [-4.111, 3.495, 5.5], [-2.609, 9.068, 5.913], [2.236, 3.856, 5.913], [-2.609, 3.856, 5.913], [-2.027, 5.338, 6.029], [-6.872, 5.338, 6.029], [2.818, 5.338, 6.029], [-1.66, 7.904, 6.653], [-6.505, 7.904, 6.653], [-1.66, 2.692, 6.653], [-4.81, 2.925, 6.9], [-4.81, 8.137, 6.9], [0.035, 2.925, 6.9], [-2.415, 6.454, 7.186], [-7.26, 6.454, 7.186], [2.43, 6.454, 7.186], [-4.095, 6.64, 7.472], [0.75, 1.427, 7.472], [0.75, 6.64, 7.472], [-4.623, 9.217, 8.137], [0.222, 4.005, 8.137], [-4.623, 4.005, 8.137], [-0.002, 5.551, 8.589], [-4.847, 5.551, 8.589], [-0.002, 0.339, 8.589], [-1.678, 5.931, 8.65], [-6.523, 5.931, 8.65], [3.167, 5.931, 8.65], [-4.096, 5.739, 10.13], [-8.945, 5.757, 10.133], [0.749, 5.702, 10.131], [-2.419, 6.102, 10.204], [-7.266, 6.117, 10.208], [2.416, 6.109, 10.195], [-2.163, 7.613, 10.726], [-7.006, 7.617, 10.786], [-2.227, 2.437, 10.649], [-6.515, 4.997, 11.276], [3.177, 5.036, 11.316], [-1.67, 4.992, 11.296], [-0.0, 5.211, 11.603], [-4.852, 5.23, 11.594], [-4.826, 10.45, 11.611], [-2.388, 8.758, 11.877], [2.459, 3.566, 11.918], [-2.419, 3.531, 11.85], [-4.071, 8.996, 12.139], [0.767, 3.791, 12.214], [-4.092, 3.803, 12.164], [-4.635, 6.382, 12.728], [0.344, 1.147, 12.766], [0.272, 6.384, 12.704], [-0.027, 7.906, 13.236], [-4.85, 7.915, 13.244], [-0.048, 2.662, 13.245], [-1.645, 8.31, 13.342], [-6.458, 8.403, 13.394], [-1.688, 2.984, 13.272], [-12.551, 13.014, 15.071], [-7.701, 12.658, 14.981], [-8.839, 15.376, 15.854], [-13.9, 15.349, 16.371], [-4.302, 13.31, 15.821], [-5.615, 16.244, 16.131], [-11.344, 16.972, 16.229], [-6.828, 9.765, 15.106], [-12.248, 15.055, 18.872], [-9.26, 14.542, 18.884], [-10.071, 17.973, 18.78], [-5.827, 10.717, 18.9], [-6.695, 13.469, 17.706], [-11.985, 11.775, 18.774], [-3.592, 13.31, 18.79], [-8.868, 11.297, 18.76], [-12.798, 13.474, 21.471], [-9.77, 12.823, 21.471], [-10.376, 16.08, 21.471], [-6.136, 8.914, 21.471], [-6.742, 12.171, 21.471], [-7.348, 15.429, 21.471], [-3.714, 11.52, 21.471], [-4.319, 14.777, 21.471], [-10.922, 14.316, 24.17], [-7.894, 13.664, 24.17], [-8.5, 16.922, 24.17], [-13.95, 14.967, 24.17], [-4.866, 13.013, 24.17], [-10.317, 11.058, 24.17], [-11.528, 17.573, 24.17], [-7.289, 10.407, 24.17]]}, "structure_relaxed_by_DFT": {"cell_angstrom": [[4.845, 5.212, 0.0], [-9.69, 5.212, 0.0], [0.0, 0.0, 29.67]], "elements": ["N", "N", "N", "Si", "Si", "Si", "O", "O", "O", "N", "N", "N", "Si", "Si", "Si", "Si", "Si", "Si", "N", "N", "N", "O", "O", "O", "Si", "Si", "Si", "N", "N", "N", "N", "N", "N", "Si", "Si", "Si", "O", "O", "O", "N", "N", "N", "Si", "Si", "Si", "Si", "Si", "Si", "N", "N", "N", "O", "O", "O", "Si", "Si", "Si", "N", "N", "N", "In", "In", "In", "In", "In", "In", "In", "In", "In", "In", "In", "In", "In", "In", "In", "In", "In", "In", "In", "In", "In", "In", "In", "In", "In", "In", "In", "In", "In", "In", "In", "In"], "positions_angstrom": [[-4.111, 8.707, 5.5], [0.734, 3.495, 5.5], [-4.111, 3.495, 5.5], [-2.609, 9.068, 5.913], [2.236, 3.856, 5.913], [-2.609, 3.856, 5.913], [-2.027, 5.338, 6.029], [-6.872, 5.338, 6.029], [2.818, 5.338, 6.029], [-1.66, 7.904, 6.653], [-6.505, 7.904, 6.653], [-1.66, 2.692, 6.653], [-4.81, 2.925, 6.9], [-4.81, 8.137, 6.9], [0.035, 2.925, 6.9], [-2.415, 6.454, 7.186], [-7.26, 6.454, 7.186], [2.43, 6.454, 7.186], [-4.095, 6.64, 7.472], [0.75, 1.427, 7.472], [0.75, 6.64, 7.472], [-4.623, 9.217, 8.137], [0.222, 4.005, 8.137], [-4.623, 4.005, 8.137], [-0.002, 5.551, 8.589], [-4.847, 5.551, 8.589], [-0.002, 0.339, 8.589], [-1.678, 5.931, 8.65], [-6.523, 5.931, 8.65], [3.167, 5.931, 8.65], [-4.096, 5.744, 10.129], [-8.946, 5.758, 10.132], [0.746, 5.707, 10.132], [-2.418, 6.108, 10.204], [-7.268, 6.122, 10.208], [2.415, 6.112, 10.194], [-2.145, 7.618, 10.72], [-6.992, 7.622, 10.777], [-2.215, 2.444, 10.627], [-6.52, 5.0, 11.279], [3.174, 5.038, 11.316], [-1.676, 4.997, 11.299], [-0.001, 5.206, 11.602], [-4.854, 5.226, 11.586], [-4.827, 10.446, 11.609], [-2.39, 8.757, 11.868], [2.456, 3.565, 11.911], [-2.427, 3.53, 11.828], [-4.075, 8.984, 12.127], [0.762, 3.778, 12.198], [-4.106, 3.783, 12.134], [-4.623, 6.363, 12.732], [0.34, 1.135, 12.767], [0.273, 6.367, 12.717], [-0.027, 7.896, 13.229], [-4.848, 7.901, 13.236], [-0.053, 2.654, 13.245], [-1.654, 8.291, 13.343], [-6.456, 8.398, 13.389], [-1.704, 2.974, 13.254], [-12.567, 12.991, 15.062], [-7.705, 12.679, 14.959], [-8.93, 15.383, 15.826], [-13.871, 15.328, 16.375], [-4.297, 13.307, 15.77], [-5.57, 16.246, 16.129], [-11.362, 17.1, 16.274], [-6.807, 9.78, 15.102], [-12.176, 15.187, 18.873], [-9.187, 14.582, 18.871], [-10.08, 18.03, 18.822], [-5.767, 10.751, 18.893], [-6.672, 13.452, 17.653], [-11.983, 11.894, 18.738], [-3.608, 13.351, 18.749], [-8.834, 11.336, 18.772], [-12.807, 13.46, 21.439], [-9.779, 12.809, 21.439], [-10.385, 16.066, 21.439], [-6.146, 8.9, 21.439], [-6.751, 12.157, 21.439], [-7.357, 15.415, 21.439], [-3.723, 11.506, 21.439], [-4.329, 14.763, 21.439], [-10.932, 14.302, 24.138], [-7.904, 13.65, 24.138], [-8.509, 16.908, 24.138], [-13.96, 14.953, 24.138], [-4.876, 12.999, 24.138], [-10.326, 11.044, 24.138], [-11.537, 17.559, 24.138], [-7.298, 10.393, 24.138]]}, "work_of_adhesion_is_capped": "The calculated work to part is larger than the metal's own work of cohesion, so the work of adhesion is the latter. The work to part is the interface's, and a margin of under about 0.1 J/m² doesn't settle which would break first.", "notes_on_the_results": {"warnings": ["The first layer's atoms have moved sideways against one another by 0.9 Å in rms, so that layer has turned or rearranged under the rest of the film, and the results are for that structure. In PET-MAD this placing takes 0.83 J/m² to part, against a median of 0.82 for all 16.", "Relaxed from where they part, the two sides would give 1.16 J/m². The work to part is less, since a side lies lower when it's relaxed as it was first made."]}, "run_times": ["search of a film's placings with PET-MAD (92 atoms): 86 s on 16 vCPUs (AMD EPYC).", "r²SCAN+rVV10 relaxation of a slab, 5 runs (32 to 92 atoms): 43 to 473 s each on 16 vCPUs (AMD EPYC, Intel Xeon).", "r²SCAN+rVV10 levels of a slab (92 atoms): 74 s on 16 vCPUs (Intel Xeon)."]}